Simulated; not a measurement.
{"formula": "PbCeAg2Br8", "space_group": "P-1", "property": "refractive index and optical absorption", "method": {"name": "r²SCAN+rVV10 by independent particles, moved to HSE06's gap, without excitons, local fields, phonons or spin–orbit coupling", "program": "dft", "known_error": "In our tests on 54 crystals with direct gaps over 1.2 eV, it missed the refractive index measured below the gap by 3% on average, while Abbe numbers were about a quarter too high, and absorption near the edge was often only half the measured."}, "notes": ["The onsets share the error of HSE06's gap. In our three tests on gaps that end in an empty f level, HSE06 without spin–orbit coupling lay 0 to 1.1 eV above the measured optical gap.", "In our tests on five halides of Tl or Pb, HSE06's gap with the coupling was 0.4 to 1.0 eV narrower than the measured one.", "Coordinates of k are in the reciprocal axes of the conventional cell.", "The remaining notes are on the crystal's structure and ground state.", "r²SCAN leaves the 4f electron of trivalent Ce at the Fermi level, which can make an insulator a metal. A partly filled 4f shell has several states in r²SCAN, and a calculation can end in one that is up to 0.1 eV per atom above the lowest.", "r²SCAN+rVV10 puts Cu's and Ag's filled d levels too high, so such a compound's gap is typically 1 to 2 eV too narrow, and can close."], "caution": "Some of these results are doubtful; see the notes after them.", "values": {"refractive_index_at_long_wavelengths": 2.22, "electronic_permittivity": 4.91, "refractive_index_at_589_nm": 2.32, "refractive_index_at_589_nm_by_polarisation": {"at 46° from b": 2.02, "at 33° from a": 2.36, "at 28° from c": 2.55}, "birefringence_at_long_wavelengths": 0.231, "birefringence_at_589_nm": 0.525, "abbe_number": null, "onset_of_direct_absorption_at_1_per_μm_eV": 1.57, "onset_above_band_gap_eV": 0.18, "onset_of_direct_absorption_at_10_per_μm_eV": 2.16, "direct_absorption_at_589_nm_per_μm": 8.5, "efficiency_of_an_ideal_solar_cell_0.5_μm_thick_by_direct_absorption_percent": 27.7}, "structure": {"cell": {"a": 6.784, "b": 6.829, "c": 8.808, "alpha": 108.51, "beta": 90.1, "gamma": 101.15}, "sites": [["Ag", "2i", 0.5022, 0.7064, 0.1911], ["Pb", "1a", 0, 0, 0], ["Ce", "1b", 0, 0, 0.5], ["Br", "2i", 0.0849, 0.7243, 0.1995], ["Br", "2i", 0.1294, 0.7658, 0.6741], ["Br", "2i", 0.3813, 0.2411, 0.5158], ["Br", "2i", 0.4154, 0.2592, 0.0883]], "relaxed_in": "r²SCAN+rVV10", "starting_structure": "a calculated one from the Alexandria database"}, "ground_state": {"method": "r²SCAN+rVV10", "program": "dft", "energy_above_hull_meV_per_atom": 43, "magnetic_order": "none"}, "notes_on_the_results": {"notes": ["Every transition is moved up by 0.97 eV, which makes the least direct gap 1.40 eV, as in HSE06. That is also its band gap, to within 0.02 eV.", "The transition across r²SCAN+rVV10's least direct gap, at the zone-boundary point k = (0.5, 0, −0.5), is forbidden or nearly so: its Kane energy 2|p|²/m is under 0.01 eV. The first transition at that point whose mean Kane energy is 1 eV or more lies 2.89 eV higher.", "Some polarisation reaches 1 per μm at 1.54 eV, and at 1.63 eV all of them do, a spread of 0.08 eV. The first polarisation lies at 34° from a and the last at 23° from b, 88° apart.", "Up to 8 eV, the mean ε₂, smoothed by 0.1 eV, has peaks of 2.0 at 1.8 eV, 1.7 at 2.9 eV and 5.1 at 6.0 eV.", "Light of 589 nm lies above the direct gap, so the index there is the real part of a complex one, which we haven't tested and which can change fast with the wavelength. The mean index doesn't rise from 656 nm to 486, where it is 2.32 and 2.10, so it has no Abbe number.", "Sunlight (AM1.5G) offers 33.4 mA/cm² above the band gap of 1.39 eV, of which a film 500 nm thick on a mirror, with no reflection at its front, absorbs 27.7. With only the radiative loss of a perfect absorber with that gap, a film's efficiency would be 27.7%. That is as uncertain as the absorption near the edge.", "The shift exceeds the gap that it corrects, so the strength of the absorption near the edge is uncertain. If p, d or f levels of Pb form a band edge, spin–orbit coupling mixes them, which can brighten a weak or forbidden transition, though not one that parity forbids, and can shrink the spread between polarisations. r²SCAN+rVV10 misplaces the f levels of Ce, so the transitions from or to them are unreliable.", "Spin–orbit coupling, which is left out, narrows the least direct gap by 0.17 eV, and may move the onsets by as much. The absorption at 589 nm could then be much stronger.", "The remaining notes are on the crystal's structure and ground state.", "Its Ce comes out tetravalent, with no moment, which is doubtful in a compound without N, O, F or Cl: in our tests Ce was trivalent in all 30 such compounds that had a gap and a measured structure, though most of their formulas ask for that. So the real crystal, if it exists, may have moments on Ce, and then a narrower gap or none, whatever the method's usual error."]}, "run_times": {"this_property": ["HSE06 single point with band energies (12 atoms, 48 k-points, bands at 4 k-points): 2.3 min on 32 vCPUs (Intel Xeon).", "r²SCAN+rVV10 single point with independent-particle optics (12 atoms, 100 k-points, 50-point k-mesh for the optics, 138 bands, k·p interpolation between the k-points): 65 s on 16 vCPUs (Intel Xeon).", "r²SCAN+rVV10 single point with independent-particle optics (12 atoms, 100 k-points, 1 k-point for the optics, 29 empty bands): 65 s on 16 vCPUs (Intel Xeon).", "Together these used 1.8 vCPU-hours."]}}